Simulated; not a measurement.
{"formula": "La4GeSiSe2", "space_group": "Imma", "property": "electric field gradients and quadrupole couplings", "method": {"name": "r²SCAN+rVV10", "program": "dft", "known_error": "In our tests on 74 crystals, 83 quadrupole couplings of various elements lay typically 10% from the measured ones, and within 25% four times in five, though small ones can be far off."}, "notes": ["The gradients are for atoms at rest. Vzz is the tensor's principal value of largest size. A coupling is the size of eQVzz/h, for the isotope's tabulated quadrupole moment Q (Stone, IAEA, INDC(NDS)-0833, 2021). A site's number counts its element's sites in the structure's order."], "caution": "Some of these results are doubtful; see the notes after them.", "values": {"sites": {"La1": {"Vzz_1e21_V_per_m2": 0.8, "asymmetry": 0.22, "Vzz_axis": "at 59° to its shortest bond (to Si)", "isotope": "139La", "quadrupole_coupling_size_MHz": 3.99, "highest_NQR_line_MHz": 0.852}, "La2": {"Vzz_1e21_V_per_m2": 0.81, "asymmetry": 0.14, "Vzz_axis": "at 55° to its shortest bond (to Ge)", "isotope": "139La", "quadrupole_coupling_size_MHz": 4.04, "highest_NQR_line_MHz": 0.863}, "Ge": {"Vzz_1e21_V_per_m2": null}, "Si": {"Vzz_1e21_V_per_m2": null}, "Se1": {"Vzz_1e21_V_per_m2": 2.67, "asymmetry": 0.05}, "Se2": {"Vzz_1e21_V_per_m2": 2.69, "asymmetry": 0.03}}}, "structure": {"cell": {"a": 8.75, "b": 8.76, "c": 12.385}, "sites": [["La", "8h", 0, 0.007, 0.2469], ["La", "8i", 0.2436, 0.25, 0.0037], ["Ge", "4a", 0, 0, 0], ["Si", "4c", 0.25, 0.25, 0.25], ["Se", "4b", 0, 0, 0.5], ["Se", "4d", 0.25, 0.25, 0.75]], "relaxed_in": "r²SCAN+rVV10", "starting_structure": "a calculated one from the Alexandria database"}, "ground_state": {"method": "r²SCAN+rVV10", "program": "dft", "energy_above_hull_meV_per_atom": 43, "magnetic_order": "none"}, "notes_on_the_results": {"notes": ["In 10²¹ V/m², Vzz comes out as −0.26 (asymmetry 0.01) at Ge and −0.14 (asymmetry 0.36) at Si. That isn't given as a value, since it changes much with the k-points.", "At La2, a coarser mesh of k-points changes the gradient by 5%.", "At Se1 and Se2, a coarser mesh of k-points may change the gradient by up to a quarter, or by 0.04 × 10²¹ V/m² where it is small.", "The remaining notes are on the crystal's structure and ground state.", "The ground state's bands, in r²SCAN+rVV10, touch or overlap only slightly, and that functional can close a real gap."]}, "run_times": {"this_property": ["r²SCAN+rVV10 single point with electric field gradients, 2 runs (16 atoms): 19 s (192 k-points) and 25 s (432 k-points) on 16 vCPUs."]}}